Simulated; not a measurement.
{"formula": "Li2Mg2(SO4)3", "space_group": "Pbcn", "property": "point defect", "of": {"defect": "Mg on Li's site"}, "method": {"name": "HSE06 supercell at one k-point, with the atoms held where r²SCAN left them after a search in PBEsol, and corrected for its size", "program": "VASP 6.6.1, with our DFT code for the band gap and the permittivities, and pydefect 0.10.1 for the correction"}, "notes": ["Charges from +1 to −1 were calculated, in a supercell of 76 atoms whose images lie 8.6 Å apart. There, at one mean-value k-point, away from Γ, VASP relaxed 13 defect structures with PBEsol, and then, with r²SCAN, the best at each charge that the defect held. A relaxation stops, often at its first step in the second functional, once it is predicted to gain under 4 meV more in the first or 8 meV in the second, and that gain is counted. One that runs out of steps may have up to 50 meV left. The size correction (after Kumagai and Oba) uses a static permittivity of 5.2 to 5.5 by axis.", "This Mg has its usual valence at a charge of +1, so at −1 the last electrons may be trapped on the host's atoms beside it, or lie in its own 3s shell. Only the nearest neighbours are listed, so longer bonds may be left out.", "The remaining notes are on the crystal's structure and ground state.", "The gap in r²SCAN is typically 20 to 30% too narrow, by our tests."], "caution": "Some of these results are doubtful; see the notes after them.", "structure": {"cell": {"a": 12.143, "b": 8.56, "c": 8.707}, "sites": [["Li", "8d", 0.1808, 0.2146, 0.2233], ["Mg", "8d", 0.1106, 0.2542, 0.5417], ["S", "4c", 0, 0.4528, 0.25], ["S", "8d", 0.1484, 0.1049, 0.8953], ["O", "8d", 0.0353, 0.1483, 0.9305], ["O", "8d", 0.0629, 0.4535, 0.6412], ["O", "8d", 0.0786, 0.3491, 0.332], ["O", "8d", 0.16, 0.0672, 0.3925], ["O", "8d", 0.1819, 0.1671, 0.7432], ["O", "8d", 0.2226, 0.1697, 0.015]], "relaxed_in": "r²SCAN", "starting_structure": "a measured one from the Crystallography Open Database"}, "values": {"host_band_gap_eV": 7.77, "stable_charges": [1, -1], "transition_levels": [{"charges": "+1/-1", "above_valence_band_eV": 5.38, "below_conduction_band_eV": 2.38}]}, "ground_state": {"method": "r²SCAN", "program": "our DFT code", "energy_above_hull_meV_per_atom": 0, "magnetic_order": "none"}, "notes_on_the_results": {"notes": ["VASP then ran HSE06 on three of the defect's structures and on the perfect cell, with the atoms held. Those are the states that were stable in r²SCAN or might become so, and the hybrid hasn't tested any other charge. The valence-band top is the perfect cell's highest level, moved by r²SCAN's step from its k-point to the true top, and the gap of 7.8 eV is HSE06's by our DFT code.", "As the Fermi level rises through the gap, the defect's charge goes from +1 to −1. (+1/−1) lies 5.38 eV above the valence-band top and 2.38 eV below the conduction-band bottom. It takes more than one electron at once (negative U), and there the charge 0 lies 1.08 eV higher.", "Counting from the valence-band top, the study from r²SCAN's energies, in the same gap, has (+1/−1) at 5.21 eV.", "At a charge of +1, it has 4 O at 1.95 to 1.99 Å, where Li had 4 O at 1.92 to 1.96 Å. At a charge of −1, it has 4 O at 1.82 to 2.05 Å, where Li had 4 O at 1.92 to 1.96 Å, and one O atom has moved 1.4 Å away from the defect's site.", "HSE06 often makes so wide a gap too narrow, by a few tenths of an eV or, in the widest, by over 2 eV, so levels may lie further from one edge or both than is given, and one just inside the true gap may be missed."], "on_the_method": {"known_error": "This sort of defect wasn't checked systematically, but donors' levels deeper than 0.1 eV were 0.3 eV from measured ones on average, and anion vacancies' 0.5 eV."}}, "run_times": {"this_property": ["Our DFT code, r²SCAN single point (76 atoms, 18 k-points): 9 s on 16 vCPUs (AMD EPYC).", "Our DFT code, HSE06 single point (76 atoms, 8 k-points): 5.8 min on 32 vCPUs (Intel Xeon).", "Our DFT code, r²SCAN single point with band energies (76 atoms, 24 k-points, bands at 4 k-points): 12 s on 16 vCPUs (AMD EPYC).", "Our DFT code, r²SCAN DFPT Γ-point phonons, permittivity and Born charges with their ground state (76 atoms, 18 k-points, further k-points of its own for the field's response): 9.7 min on 16 vCPUs (Intel Xeon).", "pydefect, finite-size charge corrections, 13 runs: 2 to 3 s each on 4 vCPUs (AMD EPYC), summing to 34 s.", "Its runs, timed or not, include those on the perfect crystal, and the semilocal search for the defect's structures."]}}